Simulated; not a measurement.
{"formula": "BaBPO5", "space_group": "P3_221", "property": "point defect", "of": {"defect": "interstitial H"}, "method": {"name": "HSE06 supercell at one k-point, with the atoms held where r²SCAN left them after a search in PBEsol, and corrected for its size", "program": "VASP 6.6.1, with our DFT code for the band gap and the permittivities, and pydefect 0.10.1 for the correction", "known_error": "Hydrogen's levels were 0.09 eV from measured ones on average in eight semiconductors, though in wide gaps it came out deep where a shallow state is also seen."}, "notes": ["Charges from +1 to −1 were calculated, in a supercell of 72 atoms whose images lie 10.0 Å apart. There, at one mean-value k-point, away from Γ, VASP relaxed eleven defect structures with PBEsol, and then, with r²SCAN, the best at each charge that the defect held. A relaxation stops, often at its first step in the second functional, once it is predicted to gain under 4 meV more in the first or 8 meV in the second, and that gain is counted. One that runs out of steps may have up to 50 meV left. The size correction (after Kumagai and Oba) uses a static permittivity of 7.8.", "Only its likeliest places were calculated, so a lower one may have been missed. Only the nearest neighbours are listed, so longer bonds may be left out.", "The remaining notes are on the crystal's structure and ground state.", "The gap in r²SCAN is typically 20 to 30% too narrow, by our tests."], "caution": "Some of these results are doubtful; see the notes after them.", "values": {"host_band_gap_eV": 7.53, "stable_charges": [1, -1], "transition_levels": [{"charges": "+1/-1", "above_valence_band_eV": 4.14, "below_conduction_band_eV": 3.39}]}, "structure": {"cell": {"a": 7.136, "c": 6.996}, "sites": [["Ba", "3a", 0.3939, 0, "2/3"], ["B", "3a", 0.9069, 0, "2/3"], ["P", "3b", 0.3891, 0, "1/6"], ["O", "3b", 0.9596, 0, "1/6"], ["O", "6c", 0.1391, 0.3216, 0.9633], ["O", "6c", 0.1433, 0.5702, 0.7006]], "relaxed_in": "r²SCAN", "starting_structure": "a measured one from the Crystallography Open Database"}, "ground_state": {"method": "r²SCAN", "program": "our DFT code", "energy_above_hull_meV_per_atom": 0, "magnetic_order": "none"}, "notes_on_the_results": {"notes": ["VASP then ran HSE06 on three of the defect's structures and on the perfect cell, with the atoms held. Those are the states that were stable in r²SCAN or might become so, and the hybrid hasn't tested any other charge. The valence-band top is the perfect cell's highest level, moved by r²SCAN's step from its k-point to the true top, and the gap of 7.5 eV is HSE06's by our DFT code.", "As the Fermi level rises through the gap, the defect's charge goes from +1 to −1. (+1/−1) lies 4.14 eV above the valence-band top and 3.39 eV below the conduction-band bottom. It takes more than one electron at once (negative U), and there the charge 0 lies 1.91 eV higher.", "Counting from the valence-band top, the study from r²SCAN's energies, in the same gap, has (+1/−1) at 4.03 eV.", "At a charge of +1, it has 2 O at 1.17 to 1.25 Å. At a charge of −1, it has 1 B at 1.22 Å, and one B atom has moved 1.0 Å towards it.", "HSE06 often makes so wide a gap too narrow, by a few tenths of an eV or, in the widest, by over 2 eV, so levels may lie further from one edge or both than is given, and one just inside the true gap may be missed."]}, "run_times": {"this_property": ["Our DFT code, r²SCAN single point (24 atoms, 48 k-points): 18 s on 4 vCPUs (Intel Xeon Platinum 8375C).", "Our DFT code, HSE06 single point (24 atoms, 18 k-points): 37 s on 16 vCPUs (AMD EPYC).", "Our DFT code, r²SCAN single point with band energies (24 atoms, 80 k-points, bands at 4 k-points): 21 s on 4 vCPUs (Intel Xeon 6975P-C).", "Our DFT code, r²SCAN DFPT Γ-point phonons, permittivity and Born charges with their ground state (24 atoms, 48 k-points, further k-points of its own for the field's response): 55 s on 16 vCPUs (AMD EPYC).", "pydefect, finite-size charge corrections, 13 runs: 2 to 3 s each on 4 vCPUs, summing to 30 s.", "Its runs, timed or not, include those on the perfect crystal, and the semilocal search for the defect's structures."]}}